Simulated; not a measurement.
{"formula": "Ca5Pd2Ge", "space_group": "I4/mcm", "property": "magnetic ground state among collinear orders", "method": {"name": "r²SCAN", "program": "dft", "known_error": "On metals with no moment on V to Ni or in an f shell in our tests, it told rightly whether a magnet has a net moment or is an antiferromagnet in 4 of 7, gave moments to 7 of 18 that have no magnetic order, and made weak magnets' moments several times too large. Its competing phases and elements may have used any of our builds. Put on one zero, their energies agreed within 0.13 meV per atom in nine of ten, but about one magnetic run in fifty ended in another state."}, "notes": ["The moments are spins alone, and a site's is that within a sphere whose radius is about 0.4 of its atom's shortest bond.", "The polarisation is averaged over about 0.1 eV."], "caution": "Some of these results are doubtful; see the notes after them.", "structure": {"cell": {"a": 7.719, "c": 14.225}, "sites": [["Ca", "4c", 0, 0, 0], ["Ca", "16l", 0.1724, 0.6724, 0.142], ["Pd", "8h", 0.3766, 0.8766, 0], ["Ge", "4a", 0, 0, 0.25]], "relaxed_in": "r²SCAN", "starting_structure": "a calculated one from the Alexandria database"}, "values": {"magnetic_order": "ferromagnetic", "kind_of_order_is_decided_in_this_method": false, "net_moment_μB_per_formula_unit": 0.52, "magnetisation_T": 0.029, "site_moments_μB": {"Ge": 0.05}, "spin_polarisation_at_fermi_level_percent": 22, "list_of_orders": [{"order": "parallel spins", "energy_meV_per_magnetic_atom": 0}, {"order": "no moments", "energy_meV_per_magnetic_atom": 4.8}]}, "ground_state": {"method": "r²SCAN", "program": "dft", "energy_above_hull_meV_per_atom": 29}, "notes_on_the_results": {"notes": ["By their coarse meshes of k-points, the list's energies can be several meV off.", "The magnetic order is undecided, since the lowest states are too close to rank with confidence. One of them has no moments, and the values are for another. DFT often gives a metal weak moments that the real one lacks, so this one's may not be real.", "No state is clearly lower than this one, of those found from six collinear starts. The list's distances and energies, per magnetic atom, are from rougher runs with fewer k-points, on the structure relaxed from parallel spins. With the full k-points, and relaxed only where that promised a gain, the best other state lies 3.2 meV per magnetic atom higher. Most of the moment lies outside the spheres of the atoms that count as magnetic, so these energies aren't couplings between those atoms' spins. One rougher run, whose opposed spins are slight within the atomic spheres, ended 0.2 meV per magnetic atom below parallel spins, and isn't counted among the other states. The atoms that count as magnetic here are 4/5 of the Ca and all of the Ge."]}}